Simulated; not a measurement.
{"formula": "CoRh2IrO8", "space_group": "P2/m", "property": "magnetic ground state among collinear orders", "method": {"name": "r²SCAN+U (U = 2.3 eV on Co)", "program": "dft", "known_error": "On oxides and halides with a U in our tests, it told rightly whether a magnet has a net moment or is an antiferromagnet in 158 of 184, missed measured ordered moments by 0.3 μB on average, and gave an order to 10 of 11 that really have none. Its competing phases and elements may have used one too. Put on one zero, their energies agreed within 0.13 meV per atom in nine of ten, but about one magnetic run in fifty ended in another state."}, "notes": ["The moments are spins alone, and a site's is that within a sphere whose radius is about 0.4 of its atom's shortest bond.", "A label such as O1 counts that element's sites, in the structure's order.", "The values with spin–orbit coupling rest on a further run, with no atom moved and the spins started along c. All the others leave it out."], "caution": "Some of these results are doubtful; see the notes after them.", "structure": {"cell": {"a": 4.442, "b": 6.079, "c": 4.457, "beta": 90.07}, "sites": [["Co", "1a", 0, 0, 0], ["Rh", "2l", 0.5, 0.2452, 0.5], ["Ir", "1b", 0, 0.5, 0], ["O", "2m", 0.298, 0, 0.6964], ["O", "2n", 0.3006, 0.5, 0.6958], ["O", "4o", 0.1913, 0.2446, 0.1877]], "relaxed_in": "r²SCAN+U (U = 2.3 eV on Co)", "starting_structure": "a calculated one from the Alexandria database"}, "values": {"magnetic_order": "ferrimagnetic", "kind_of_order_is_decided_in_this_method": true, "net_moment_μB_per_formula_unit": 0.48, "magnetisation_T": 0.047, "site_moments_μB": {"Rh": 0.21, "Ir": -0.19, "O1": 0.13}, "spin_polarisation_at_fermi_level_percent": -25, "with_spin_orbit": {"sizes_of_spin_moments_μB": {"Rh": 0.2, "Ir": 0.09}, "net_spin_moment_μB_per_formula_unit": 0.72}, "without_it_on_the_same_k_points": {"sizes_of_spin_moments_μB": {"Rh": 0.21, "Ir": 0.19}, "net_spin_moment_μB_per_formula_unit": 0.47}, "list_of_orders": [{"order": "the ground state's order (spins opposed in all of the Ir–Rh pairs at 3.51 Å)", "energy_meV_per_magnetic_atom": 0}, {"order": "no moments", "energy_meV_per_magnetic_atom": 7.8}, {"order": "spins opposed in all of the Co–Ir pairs at 3.04 Å, half of the Co–Rh pairs at 3.48 Å, half of the Ir–Rh pairs at 3.51 Å, all of the Co–Co pairs at 4.44 Å, all at 4.46 Å and none at 6.08 Å (2.8 μB on Co)", "energy_meV_per_magnetic_atom": 141}]}, "ground_state": {"method": "r²SCAN+U", "program": "dft", "energy_above_hull_meV_per_atom": 14}, "notes_on_the_results": {"notes": ["By their coarse meshes of k-points, the list's energies can be several meV off.", "The polarisation is averaged over about 0.1 eV, and is negative since it favours the minority spin.", "The crystal's structure is within 0.1 Å of space group Cmmm.", "The crystal's relaxation began in space group Cmmm with 12 atoms in the primitive cell, and didn't keep that symmetry.", "Spins are parallel out to 3.10 Å, and opposed in all of the Ir–Rh pairs at 3.51 Å and in none of the Ir–Ir pairs at 4.44 Å.", "This is the lowest state found from 28 collinear starts. The list's distances and energies, per Rh or Ir atom, are from rougher runs with fewer k-points, on the structure relaxed from parallel spins. With the two compared states relaxed and with the full k-points, this state lies 64 meV per Rh or Ir atom below parallel spins. The list leaves out further states, from +141 up.", "A run that starts from free atoms' orbitals, with high parallel spins, ends instead in another metallic state with moments of 2.7 μB. That lies 51 meV per atom above the lowest state that a search of the orbitals finds, with both on a starting guess that a learned potential had relaxed and DFT hadn't.", "The crystal comes out as a metal with its U, which suits insulators: a U favours moments, and an order of charges or orbitals that would open a gap can be missed."]}}